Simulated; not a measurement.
{"formula": "NaNbSe2", "space_group": "P6_3/mmc", "property": "refractive index and optical absorption", "method": {"name": "r²SCAN by independent particles, moved to HSE06's gap, without excitons, local fields, phonons or spin–orbit coupling", "program": "dft", "known_error": "In our tests on 54 crystals with direct gaps over 1.2 eV, it missed the refractive index measured below the gap by 3% on average, while Abbe numbers were about a quarter too high, and absorption near the edge was often only half the measured."}, "structure": {"cell": {"a": 3.565, "c": 14.838}, "sites": [["Na", "2a", 0, 0, 0], ["Nb", "2b", 0, 0, 0.25], ["Se", "4f", "1/3", "2/3", 0.1395]], "relaxed_in": "r²SCAN", "starting_structure": "a calculated one from the Materials Project"}, "values": {"refractive_index_at_long_wavelengths": 3.38, "electronic_permittivity": 11.4, "refractive_index_at_589_nm": 3.99, "refractive_index_at_589_nm_by_polarisation": {"across c": 4.4, "along c": 3.07}, "birefringence_at_long_wavelengths": 0.845, "birefringence_at_589_nm": 1.326, "abbe_number": null, "onset_of_direct_absorption_at_1_per_μm_eV": 1.52, "onset_above_band_gap_eV": 0.54, "onset_of_direct_absorption_at_10_per_μm_eV": 1.55, "direct_absorption_at_589_nm_per_μm": 41, "efficiency_of_an_ideal_solar_cell_0.5_μm_thick_by_direct_absorption_percent": 17.5}, "ground_state": {"method": "r²SCAN", "program": "dft", "energy_above_hull_meV_per_atom": 0, "magnetic_order": "none"}, "notes_on_the_results": {"notes": ["Every transition is moved up by 0.22 eV, which makes the least direct gap 1.52 eV, as in HSE06. The band gap in HSE06 is 0.98 eV, and without phonons nothing is absorbed between the two.", "The transition across r²SCAN's least direct gap, at H, is allowed: its Kane energy 2|p|²/m is 2.45 eV, as a mean over polarisations (3.7 across c and 0.00 along c). Several states lie at each end, and the Kane energy is summed over those at one end.", "Some polarisation reaches 1 per μm at 1.52 eV, and at 1.88 eV all of them do, a spread of 0.35 eV. By axis, it is first reached at 1.52 eV across c and 1.88 eV along c.", "Up to 9 eV, the mean ε₂, smoothed, has peaks of 14 at 2.1 eV, 12 at 4.5 eV, 11 at 5.4 eV and 6.3 at 7.2 eV.", "Light of 589 nm lies above the direct gap, so the index there is the real part of a complex one, which we haven't tested and which can change fast with the wavelength. The mean index doesn't rise from 656 nm to 486, where it is 4.41 and 3.23, so it has no Abbe number.", "Sunlight (AM1.5G) offers 49.4 mA/cm² above the band gap of 0.98 eV, of which a film 500 nm thick on a mirror, with no reflection at its front, absorbs 28.2 by direct transitions. With only the radiative loss of a perfect absorber with that gap, a film's efficiency would be 17.5%. With so indirect a gap a real film also absorbs with a phonon's help, as silicon does, and could be far more efficient.", "The onsets share the error of HSE06's gap. In our tests on 27 semiconductors to which it gave under 1 eV, HSE06 missed the measured gap by 0.2 eV on average.", "The remaining notes are on the crystal's structure and ground state.", "At its size, the gap in r²SCAN is typically 20 to 40% too narrow, by our tests, and can be under half the real one."]}, "run_times": {"this_property": ["HSE06 single point with band energies (8 atoms, 128 k-points, bands at 4 k-points): 34 s on 16 vCPUs (AMD EPYC).", "HSE06 single point (8 atoms, 128 k-points): 30 s on 16 vCPUs (AMD EPYC).", "r²SCAN single point with independent-particle optics, 2 runs (8 atoms, 300 k-points): 10 s (1 k-point for the optics, 22 empty bands) and 3.3 min (42 empty bands) on 4 vCPUs (AMD EPYC).", "Together these used 31 vCPU-minutes."]}}